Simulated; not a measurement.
{"material": "amorphous As₁₃Ge₁₂Ga₁₀Te₆₅", "family": "selector and phase-change alloys", "design": {"base": "Te", "second": "Ge", "second_percent": 12, "third": "Ga", "third_percent": 10, "fourth": "As", "fourth_percent": 13}, "nominal_atomic_percent": {"As": 13.0, "Ga": 10.0, "Ge": 12.0, "Te": 65.0}, "method": "One cell of this glass, which learned potentials quenched from the melt and DFT then relaxed. One cell's values scatter about the glass's. The melts were cooled under a load, which was chosen to bring six trial glasses near their measured densities. So fast a quench leaves more disorder than a real glass has, and the composition may really crystallise or unmix. VASP then calculated the cells in r²SCAN+rVV10 at one k-point, without spin. A cell counts as relaxed if no force is over 0.15 eV/Å. A learned potential proposes how the ions follow a strain or a field, and directions in which it slides are pinned. That can leave one cell's modulus a fifth too high. The moduli are Voigt's averages, an upper bound. Neighbours are counted within 0.4 Å of the sum of their covalent radii but not across four-membered rings, and their means are over the atoms. The mean bond length averages each kind of bond's median. The formation energy is from the elements' crystals and molecules, whose runs had their own cutoff and k-meshes, with no correction. The electrons' responses are plain r²SCAN's. The spectrum is of independent electrons on a finer mesh, with the empty bands raised by HSE06's shift. Tauc's line is fitted where α is 100,000 to 400,000 per cm. The index is at 1550 nm, from that spectrum alone. The index leaves out the defects' absorption, below the Tauc gap or under 0.25 eV in r²SCAN. A nearly gapless cell's index can be a fifth from the others'.", "check_against_measurements": {"summary": "Against measurements on chalcogenide films and glasses, this method's mean error, and its root-mean-square error in a change, were: density 3% low and 4% (32 cases, and 1 with no value); Young's modulus 14% low and 20% (32 cases); index 7% high and 11% (18 cases); dielectric constant κ 4% high and 24% (8 cases, and 2 with no value); Tauc gap 22% low and 29% (27 cases). Over amorphous materials of all sorts, they were 1% high and 2% for 50 bond lengths, and 1% high and 13% for 53 coordination numbers. Between like materials the Tauc gap did no better than predicting no change. There were too few cases to judge dielectric constant κ. No formation energy or thermal conductivity was compared.", "properties": {"density": {"bar": "met", "least_change_taken_as_resolved": "10%"}, "Young's modulus": {"bar": "missed, with an error in a change of 20%, against a bar of 13% and 44% for predicting no change", "least_change_taken_as_resolved": "22%"}, "refractive index": {"bar": "missed, with an error in a change of 11%, against a bar of 3.5% and 22% for predicting no change", "least_change_taken_as_resolved": "13%"}, "mean bond length": {"bar": "missed, with an error in a change of 2.7% among films, against a bar of 2% and 22% for predicting no change", "least_change_taken_as_resolved": "4%"}, "mean coordination number": {"bar": "missed, with an error in a change of 13% (15% among films), against a bar of 10% and 69% for predicting no change", "least_change_taken_as_resolved": "17%"}}, "failed": {"Tauc gap, between like materials": "an error in a change of 29%, against a bar of 9% and 24% for predicting no change"}}, "atoms_in_the_cell": {"As": 12, "Ga": 10, "Ge": 12, "Te": 64}, "density_g_per_cm3": 5.427, "youngs_modulus_gpa": 23.306, "mean_coordination": 2.735, "mean_bond_length_angstrom": 2.669, "formation_energy_ev_per_atom": -0.023, "bulk_modulus_gpa": 18.889, "shear_modulus_gpa": 9.003, "failures": [], "structure_from_the_learned_potential": {"cubic_cell_side_angstrom": 14.835, "positions_angstrom": {"As": [[8.171, 7.654, 3.141], [13.136, 6.575, 12.518], [5.302, 3.61, 4.73], [12.734, 3.53, 14.448], [14.19, 11.31, 14.397], [7.052, 4.289, 7.879], [11.278, 8.731, 7.275], [13.223, 13.128, 0.96], [4.484, 5.64, 12.576], [10.246, 3.919, 9.792], [14.151, 5.606, 14.573], [9.164, 9.572, 8.319]], "Ga": [[1.757, 5.178, 6.101], [8.973, 10.023, 3.124], [4.528, 14.107, 4.134], [6.862, 1.639, 13.774], [2.236, 7.816, 10.305], [1.829, 0.906, 5.901], [10.969, 0.06, 9.587], [0.511, 11.17, 10.425], [10.054, 7.672, 10.97], [5.555, 14.564, 10.806]], "Ge": [[11.636, 1.909, 3.415], [12.126, 12.652, 3.955], [4.523, 13.878, 0.105], [13.511, 13.251, 7.422], [5.908, 7.683, 2.197], [3.378, 10.762, 1.702], [2.146, 7.607, 3.245], [8.028, 9.146, 14.439], [14.193, 9.36, 1.832], [7.466, 5.121, 0.182], [11.778, 12.499, 12.381], [14.03, 4.699, 11.195]], "Te": [[10.222, 1.811, 11.321], [0.667, 9.064, 11.913], [8.268, 7.187, 9.058], [3.289, 12.079, 5.407], [3.795, 6.209, 7.406], [9.894, 0.098, 7.199], [12.23, 5.402, 4.839], [0.293, 8.868, 4.659], [7.076, 5.575, 12.495], [1.809, 8.382, 0.798], [1.203, 2.931, 7.368], [2.545, 8.731, 7.847], [14.339, 13.036, 12.01], [5.958, 12.894, 12.927], [3.13, 11.91, 10.872], [13.606, 0.156, 9.332], [5.386, 5.136, 1.748], [4.444, 1.6, 14.795], [0.485, 14.725, 0.845], [8.64, 9.655, 12.017], [7.078, 5.463, 5.54], [14.727, 10.982, 7.914], [11.164, 12.356, 6.617], [7.141, 9.425, 6.591], [12.161, 8.619, 9.743], [2.016, 5.06, 3.477], [11.524, 9.933, 3.643], [2.942, 14.724, 10.656], [2.307, 12.567, 14.511], [14.421, 2.579, 12.681], [4.729, 7.701, 11.013], [5.459, 8.775, 14.71], [11.939, 10.226, 13.594], [14.267, 14.597, 5.212], [10.239, 4.069, 3.163], [12.738, 4.194, 8.991], [6.546, 2.156, 11.142], [13.762, 2.311, 1.754], [4.392, 8.711, 4.035], [2.991, 1.299, 3.636], [14.478, 6.76, 6.505], [10.642, 5.673, 12.582], [12.803, 7.135, 1.404], [8.801, 11.23, 0.846], [13.13, 2.424, 5.524], [6.76, 13.093, 9.051], [4.847, 2.97, 7.298], [6.368, 14.8, 5.849], [9.354, 2.982, 7.368], [9.246, 7.033, 0.825], [8.714, 2.892, 0.277], [11.571, 14.402, 14.169], [1.482, 5.283, 10.045], [5.694, 12.831, 2.18], [3.955, 3.517, 10.918], [10.244, 14.569, 3.118], [7.713, 11.514, 4.902], [10.265, 6.312, 6.822], [2.728, 13.882, 7.486], [8.191, 14.236, 13.823], [7.208, 1.85, 4.067], [4.86, 10.969, 8.746], [1.386, 11.756, 3.39], [10.185, 12.56, 10.433]]}}, "structure_relaxed_by_dft": {"cubic_cell_side_angstrom": 14.819, "positions_angstrom": {"As": [[8.134, 7.623, 3.246], [13.097, 6.668, 12.609], [5.281, 3.39, 4.455], [12.679, 3.633, 14.59], [14.122, 11.35, 14.377], [6.86, 4.041, 7.827], [11.208, 8.721, 7.173], [13.194, 13.197, 0.951], [4.454, 5.476, 12.489], [10.168, 3.983, 9.923], [14.09, 5.712, 14.68], [9.04, 9.314, 8.258]], "Ga": [[1.924, 5.272, 6.151], [8.877, 10.032, 3.112], [4.528, 14.065, 4.093], [6.911, 1.58, 13.682], [2.168, 7.781, 10.421], [1.849, 0.955, 5.914], [10.888, 0.056, 9.636], [0.571, 11.19, 10.469], [9.949, 7.59, 10.93], [5.637, 14.52, 10.691]], "Ge": [[11.733, 1.987, 3.48], [12.148, 12.706, 4.032], [4.499, 13.843, 0.002], [13.588, 13.326, 7.494], [5.864, 7.628, 2.306], [3.357, 10.72, 1.687], [2.066, 7.653, 3.248], [7.931, 8.963, 14.402], [14.188, 9.537, 1.806], [7.413, 4.969, 0.336], [11.679, 12.513, 12.392], [13.969, 4.809, 11.248]], "Te": [[10.201, 1.834, 11.399], [0.532, 9.061, 11.939], [8.215, 6.907, 9.006], [3.317, 12.071, 5.435], [3.977, 6.544, 7.223], [10.071, 0.179, 7.157], [12.448, 5.481, 4.68], [0.292, 8.87, 4.761], [7.072, 5.459, 12.622], [1.732, 8.432, 0.786], [1.479, 3.0, 7.43], [2.482, 8.78, 7.99], [14.275, 13.07, 11.994], [5.982, 12.809, 12.82], [3.203, 11.906, 10.852], [13.585, 0.154, 9.537], [5.263, 5.035, 1.9], [4.446, 1.584, 14.6], [0.538, 14.697, 0.778], [8.608, 9.603, 12.018], [6.831, 5.304, 5.552], [14.764, 11.04, 7.961], [11.249, 12.409, 6.681], [6.976, 9.368, 6.53], [12.014, 8.651, 9.695], [1.99, 5.099, 3.51], [11.449, 10.103, 3.556], [3.026, 14.773, 10.688], [2.272, 12.504, 14.451], [14.343, 2.703, 12.775], [4.684, 7.647, 11.078], [5.368, 8.507, 14.718], [11.831, 10.273, 13.668], [14.29, 14.714, 5.291], [10.332, 4.136, 3.133], [12.644, 4.306, 9.07], [6.672, 2.131, 11.016], [13.84, 2.347, 1.794], [4.321, 8.796, 4.027], [2.988, 1.264, 3.595], [14.547, 6.719, 6.606], [10.604, 5.696, 12.649], [12.649, 7.421, 1.298], [8.535, 11.127, 0.796], [13.238, 2.658, 5.576], [6.748, 13.13, 8.777], [5.079, 2.112, 7.019], [6.594, 0.039, 5.692], [9.295, 3.024, 7.519], [9.179, 6.93, 0.941], [8.728, 2.767, 0.339], [11.576, 14.519, 14.094], [1.447, 5.273, 10.102], [5.694, 12.83, 2.116], [4.084, 3.407, 10.721], [10.296, 14.615, 3.199], [7.811, 11.537, 5.046], [10.421, 6.305, 6.531], [2.772, 13.913, 7.515], [8.232, 14.142, 13.707], [7.198, 1.77, 3.53], [4.899, 10.886, 8.655], [1.394, 11.757, 3.42], [10.07, 12.541, 10.448]]}}, "run_times": ["melt and quench on a learned NEP in LAMMPS, and an anneal on PET-MAD-S 1.6, 6 runs (98 to 102 atoms): 662 to 823 s each on 4 vCPUs (Intel Xeon).", "r²SCAN+rVV10 relaxation in VASP, 6 runs (98 to 102 atoms): 875 to 1,928 s each on 16 vCPUs (AMD EPYC, Intel Xeon).", "r²SCAN response to a field in VASP, 2 runs (98 to 102 atoms): 2,224 to 3,153 s each on 16 vCPUs (AMD EPYC, Intel Xeon).", "r²SCAN+rVV10 force constants in VASP (98 atoms): 675 s on 16 vCPUs (Intel Xeon).", "r²SCAN+rVV10 elastic constants in VASP, 6 runs (98 to 102 atoms): 753 to 2,845 s each on 16 vCPUs (AMD EPYC).", "HSE06 levels in VASP, 4 runs (98 to 102 atoms): 171 to 313 s each on 16 vCPUs (AMD EPYC, Intel Xeon).", "r²SCAN optical spectrum in VASP, 4 runs (98 to 102 atoms): 541 to 770 s each on 16 vCPUs (AMD EPYC, Intel Xeon).", "r²SCAN response to a field in VASP, with no result, 2 runs: 56 to 137 s each on 16 vCPUs (AMD EPYC, Intel Xeon)."]}